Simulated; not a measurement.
{"formula": "TaV3Ga2", "space_group": "C2/m", "property": "magnetic ground state among collinear orders", "method": {"name": "r²SCAN", "program": "dft", "known_error": "On metals of V to Ni other than oxides and halides in our tests, it told rightly whether a magnet has a net moment or is an antiferromagnet in 82 of 96, made strong magnets' net moments 14% too large on average, and gave moments to 13 of 22 that have no magnetic order. Its competing phases and elements may have used any of our builds. Put on one zero, their energies agreed within 0.13 meV per atom in nine of ten, but about one magnetic run in fifty ended in another state."}, "notes": ["The values leave out spin–orbit coupling."], "values": {"magnetic_order": "none", "kind_of_order_is_decided_in_this_method": true, "net_moment_μB_per_formula_unit": 0.0}, "structure": {"cell": {"a": 12.621, "b": 4.252, "c": 8.797, "beta": 132.26}, "sites": [["Ta", "4i", 0.0884, 0, 0.4624], ["V", "4i", 0.0788, 0, 0.9395], ["V", "4i", 0.2607, 0, 0.8689], ["V", "4i", 0.4246, 0, 0.7992], ["Ga", "4i", 0.2277, 0, 0.3293], ["Ga", "4i", 0.3986, 0, 0.2587]], "relaxed_in": "r²SCAN", "starting_structure": "a calculated one from the Alexandria database"}, "ground_state": {"method": "r²SCAN", "program": "dft", "energy_above_hull_meV_per_atom": 129}, "notes_on_the_results": {"notes": ["No lower state came from starting with parallel or opposed spins. The first, coarse run had moments, which died in the relaxation."]}}